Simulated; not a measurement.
{"formula": "Zr2O(PO4)2", "space_group": "Cmce", "property": "Seebeck coefficient against doping and temperature", "of": {"carriers": "electrons"}, "method": {"name": "Boltzmann equation at a constant relaxation time, on r²SCAN's bands with spin–orbit coupling", "program": "The DFT code and BoltzTraP2 26.3.1", "known_error": "In our only tests with gaps over 1 eV in r²SCAN, on three oxides and TiCoSb, whose gaps reach 2.2 eV, it fell short of all 14 measured coefficients, typically by a third. Our checks add no k-points between the lines that a note describes, so a value can occasionally be off by several times what they show, above all where many bands cross near an edge, as in a supercell."}, "notes": ["Each mass is that of one parabolic band with as many electrons and the same conductivity or Seebeck coefficient.", "While one sign of carrier conducts, the coefficient depends on how the relaxation time changes with energy, and not on its length. The second set of values has scattering in proportion to the density of states, which in doped crystals missed measurements by more, nearly always falling short, and sometimes had the wrong sign.", "The highest power factor is sought among the dopings of 10¹⁷ to 10²¹ per cm³ that give the coefficient the carriers' own sign, and leave the Fermi level within 0.5 eV of the gap.", "Doping only moves the Fermi level in the static crystal's bands, which is crude at 10²¹ per cm³. Phonon drag and polarons are left out, and whether the crystal can be so doped or so heated isn't calculated.", "The remaining notes are on the crystal's structure and ground state.", "The gap in r²SCAN is typically 20 to 30% too narrow, by our tests."], "caution": "Some of these results are doubtful; see the notes after them.", "values": {"net_doping_per_cm3": [1e+18, 1e+19, 1e+20, 1e+21], "seebeck_coefficient_microvolt_per_K": {"300 K": [-703, -505, -306, -112], "600 K": [-754, -556, -357, -158], "900 K": [-778, -580, -381, -180]}, "seebeck_coefficient_with_scattering_by_density_of_states_microvolt_per_K": {"300 K": [-687, -488, -290, -93], "600 K": [-733, -535, -336, -134], "900 K": [-760, -561, -363, -162]}, "seebeck_coefficient_by_axis_microvolt_per_K": {"a": {"300 K": [-704, -506, -308, -115], "600 K": [-758, -560, -361, -162], "900 K": [-781, -582, -383, -182]}, "b": {"300 K": [-702, -504, -305, -109], "600 K": [-751, -552, -354, -153], "900 K": [-775, -576, -377, -176]}, "c": {"300 K": [-694, -496, -302, -139], "600 K": [-828, -630, -433, -250], "900 K": [-880, -681, -483, -287]}}, "conductivity_over_relaxation_time_1e18_per_ohm_m_s": {"300 K": [0.014, 0.14, 1.4, 13], "600 K": [0.011, 0.11, 1.1, 10], "900 K": [0.0087, 0.087, 0.86, 7.8]}, "conductivity_over_relaxation_time_by_axis_1e18_per_ohm_m_s": {"a": {"300 K": [0.019, 0.19, 1.9, 17], "600 K": [0.016, 0.16, 1.5, 14], "900 K": [0.012, 0.12, 1.2, 11]}, "b": {"300 K": [0.023, 0.23, 2.2, 21], "600 K": [0.018, 0.18, 1.8, 16], "900 K": [0.014, 0.14, 1.3, 12]}, "c": {"300 K": [0.00018, 0.0018, 0.018, 0.16], "600 K": [0.00019, 0.0019, 0.019, 0.2], "900 K": [0.00023, 0.0023, 0.023, 0.24]}}, "fermi_level_above_the_conduction_band_bottom_eV": {"300 K": [-0.16, -0.1, -0.03, 0.05], "600 K": [-0.36, -0.24, -0.12, 0.02], "900 K": [-0.58, -0.4, -0.22, -0.03]}, "conductivity_mass_in_electron_masses": {"300 K": [2.0, 2.0, 2.0, 2.2], "600 K": [2.5, 2.5, 2.5, 2.8], "900 K": [3.2, 3.2, 3.3, 3.6]}, "seebeck_mass_in_electron_masses": {"300 K": [5.1, 5.1, 5.0, 4.1], "600 K": [3.8, 3.8, 3.7, 3.3], "900 K": [3.0, 3.0, 3.0, 2.7]}, "highest_power_factor_over_relaxation_time_1e10_W_per_m_K2_s": {"300 K": 19, "600 K": 26, "900 K": 25}, "doping_at_that_power_factor_per_cm3": {"300 K": 5e+20, "600 K": 7e+20, "900 K": 8e+20}, "seebeck_coefficient_at_that_power_factor_microvolt_per_K": {"300 K": -175, "600 K": -188, "900 K": -197}, "gap_of_these_bands_eV": 4.87}, "structure": {"cell": {"a": 6.666, "b": 8.704, "c": 11.925}, "sites": [["Zr", "8f", 0, 0.2057, 0.0627], ["P", "8f", 0, 0.1068, 0.3533], ["O", "4a", 0, 0, 0], ["O", "8f", 0, 0.0632, 0.6228], ["O", "8f", 0, 0.1383, 0.229], ["O", "16g", 0.1754, 0.1904, 0.415]], "relaxed_in": "r²SCAN", "starting_structure": "a measured one from the Crystallography Open Database"}, "ground_state": {"method": "r²SCAN", "program": "dft", "energy_above_hull_meV_per_atom": 0, "magnetic_order": "none"}, "notes_on_the_results": {"notes": ["The bands have a gap of 4.87 eV, against a gap of 4.88 eV without spin–orbit coupling.", "Within 0.3 eV of their bottom, the conduction bands have minima at the zone-boundary point k = (0.5, 0.5, 0.5) (2 valleys, shared by 2 bands), at the zone-boundary point k = (0, 1, 0) (one valley, 0.20 eV higher) and at the zone-boundary point k = (0, 1, 0.5) (one valley, 0.27 eV higher). Here k is in the reciprocal axes of the conventional cell. Valleys with a barrier of under 15 meV between them count as one. Where two bands cross, the interpolation can make the crossing look like a valley.", "The sums count the calculated bands' states within 1.2 eV of the band edges, with BoltzTraP2's limit on the Fermi function's argument (fd._FD_XMAX) set to 60. For the second set, our script finds the mean squared velocity at each energy in bins of 0.005 meV, on up to eight randomly shifted k-meshes.", "BoltzTraP2 interpolated the bands from 301 k-points that symmetry leaves distinct, and misses further points near the edges by about 1 meV. The crystal's lattice planes lie up to 11.9 Å apart, so each k-point near a band edge was put on a line of 12 across the zone, at right angles to those planes. As a check, the sums were repeated with lines of half as many, and with a Fourier series that is smoother from one line to the next, each time with other random shifts. That changes the given tables of Seebeck coefficients and conductivities by 5% or less, with a coefficient's size taken as at least 86 μV/K and at most 500.", "The values without an axis are for grains of all orientations side by side. It can conduct under 5% as well along c as it does at best, so the coefficient there is of little use."]}, "run_times": {"this_property": ["r²SCAN+SOC single point with band energies, 3 runs (26 atoms, 30 k-points): from 30 s (bands at 32 k-points) to 4.5 min (bands at 194 k-points) on 16 vCPUs, summing to 6.5 min.", "BoltzTraP2, band interpolation and Boltzmann transport, 3 runs (26 atoms, 20 bands): from 33 s to 37 s (both of those: 301 irreducible k-points) on 4 vCPUs (AMD EPYC), summing to 1.8 min.", "BoltzTraP2, band interpolation and search for valleys (26 atoms, 20 bands, 113 irreducible k-points): 2 s on 4 vCPUs (AMD EPYC).", "Together these used 1.9 vCPU-hours."]}}